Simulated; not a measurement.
{"formula": "ZnRh2O4", "space_group": "Fd-3m", "property": "point defect", "of": {"defect": "interstitial O"}, "method": {"name": "r²SCAN supercell at one k-point, searched from several starting structures in PBEsol, corrected for its size, and set against HSE06's band edges", "program": "VASP 6.6.1, with our DFT code for the band edges and the permittivity, and pydefect 0.10.1 for the correction"}, "notes": ["Charges from 0 to −2 were calculated, in a supercell of 84 atoms whose images lie 10.4 Å apart. There, at one mean-value k-point, away from Γ, VASP relaxed eleven defect structures with PBEsol, and then, with r²SCAN, the best at each charge that the defect held. A relaxation stops, often at its first step in the second functional, once it is predicted to gain under 4 meV more in the first or 8 meV in the second, and that gain is counted. One that runs out of steps may have up to 50 meV left. The size correction (after Kumagai and Oba) uses a static permittivity of 11.0.", "O₂ is taken as no richer than at 1000 K and 1 bar, and all else is at 0 K.", "The remaining notes are on the crystal's structure and ground state.", "The gap of an oxide of Zn, Cd, In or tetravalent Sn in r²SCAN is often half the real one."], "structure": {"origin_choice": 2, "cell": {"a": 8.521}, "sites": [["Zn", "8a", 0.125, 0.125, 0.125], ["Rh", "16d", 0.5, 0.5, 0.5], ["O", "32e", 0.2599, 0.2599, 0.2599]], "relaxed_in": "r²SCAN", "starting_structure": "a measured one from the Crystallography Open Database"}, "values": {"host_band_gap_eV": 2.9, "stable_charges": [0, -2], "further_charges_may_be_stable": true, "transition_levels": [{"charges": "0/-2", "above_valence_band_eV": 2.36, "below_conduction_band_eV": 0.54}], "formation_energy_with_fermi_level_at_valence_band_top_eV": {"0": 2.8, "-1": 5.34, "-2": 7.52}, "formation_energy_with_fermi_level_in_mid_gap_eV": 2.8, "growth_for_these_energies": {"favours_the_defect": "most", "chemical_potentials_from_elements_at_0_K_eV": {"O": -1.1}, "in_equilibrium_with": ["O₂ gas at 1000 K and 1 bar"]}, "opposite_growth": {"chemical_potentials_from_elements_at_0_K_eV": {"O": -1.58}, "in_equilibrium_with": ["elemental Rh", "solid ZnO from the Materials Project"], "adds_to_formation_energy_eV": 0.48}, "capture_of_a_carrier": {"charge_before": -2, "captures": "hole", "zero_phonon_line_eV": 2.18, "relaxation_energy_eV": 0.23, "mean_phonon_energy_meV": 56, "huang_rhys_factor": 4.2, "classical_barrier_to_nonradiative_capture_eV": 4.09, "emission_peak_if_radiative_eV": 1.95, "emission_width_at_300_K_eV": 0.3}}, "ground_state": {"method": "r²SCAN", "program": "our DFT code", "energy_above_hull_meV_per_atom": 0, "magnetic_order": "none"}, "notes_on_the_results": {"notes": ["Aligned by the mean electrostatic potential, HSE06's valence-band top lies 1.01 eV below r²SCAN's, and its conduction-band bottom 0.55 eV above r²SCAN's, whose gap is 1.34 eV with the supercell's settings. Unless it is said below, a deep level stays put while those edges move, so its depth changes by that edge's shift.", "The level (0/−2) takes more than one electron at once (negative U), and there the charge −1 lies 0.18 eV higher.", "At a charge of −2, it has 2 Zn at 1.81 Å. At a charge of 0, it has 1 O at 1.48 Å, and one O atom has moved 0.7 Å away from it.", "From its element at 0 K, whatever else that would form, it costs 1.10 eV less.", "At a charge of −2 the defect can capture a hole from the valence-band top, which frees 2.18 eV. The atoms then move, by 1.4 amu^½ Å in mass-weighted distance, and give 0.23 eV to phonons, so the emission peaks at 1.95 eV. Of that relaxation, 0.08 eV is the correction for the cell's size, mostly for the ions' polarisation beyond it. The motion and its forces are only those within the cell. By the forces that set off that motion, the phonons' mean energy is 56 meV, and so the Huang–Rhys factor is 4.2. That makes the band 0.27 eV wide at half its height in the cold, and 0.30 eV at 300 K. The two states' parabolas cross 4.1 eV up, which is the classical barrier to capture without light. Any error in HSE06's gap passes into these energies. This capture is at the level (−1/−2), 2.18 eV above the valence-band top and 0.72 eV below the conduction-band bottom. That isn't among the levels above, since the state at a charge of −1 misses being stable by 0.18 eV where it comes nearest. In that state, with one unpaired electron and 81% of the atoms' spin on one O, it has 2 Zn at 1.88 Å. Stiff modes rule the phonons' mean energy, so the Huang–Rhys factor is a lower bound. In our tests in GaN, this method's emission peaks were 0.15 to 0.9 eV too low.", "No run was made at a positive charge, since the search stops where PBEsol shows no level of the defect's own for more holes, so such a state isn't ruled out.", "The level (0/−2) lies inside r²SCAN's own conduction band, and would leave the gap if it moved with that edge to HSE06's. Each charge's spin was chosen at a k-point that splits degenerate levels, and in PBEsol unless another came close there, so a higher one may be the true one. Only its likeliest places were calculated, so a lower one may have been missed. Only the nearest neighbours are listed, so longer bonds may be left out. In such a compound of Rh, HSE06's gap may be too wide as well as too narrow, and the levels' depths err with it. The edges' error also passes into the formation energies of charged states, and of those with a shallow or localised carrier."], "on_the_method": {"known_error": "This sort of defect wasn't checked systematically, but donors' levels deeper than 0.1 eV were 0.4 eV from measured ones on average, and anion vacancies' 0.6 eV; formation energies were 0.5 eV off for Schottky and Frenkel pairs, nearly all in halides, and a like calculation of neutral oxygen vacancies was 0.8 eV off."}}, "run_times": {"this_property": ["Our DFT code, r²SCAN single point (14 atoms, 4×4×4 k-mesh): 4 s on 4 vCPUs (AMD EPYC 9R14).", "Our DFT code, HSE06 single point with band energies (14 atoms, 5×5×5 k-mesh, bands at 3 k-points): 57 s on 16 vCPUs (AMD EPYC).", "Our DFT code, r²SCAN single point with band energies (14 atoms, 5×5×5 k-mesh, bands at 4 k-points): 7 s on 4 vCPUs (AMD EPYC).", "Our DFT code, r²SCAN DFPT Γ-point phonons, permittivity and Born charges with their ground state (14 atoms, 5×5×5 k-mesh, further k-points of its own for the field's response): 37 s on 16 vCPUs (AMD EPYC).", "pydefect, finite-size charge corrections, 8 runs: 2 to 3 s each on 4 vCPUs (AMD EPYC), summing to 20 s.", "Its runs, timed or not, include those on the perfect crystal, and any on an element, but not those behind its hull of competing phases."]}}